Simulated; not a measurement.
{"title": "On β-ZrF₄(100) with one added ZrF₄ unit, one Zr atom takes 3 acnac in exchange for the surface's halide", "sort": "ligand exchange", "process": "A model of a step in thermal atomic layer etching. Materials and reagents are varied systematically, so this pair needn't be a known or workable etch.", "surface": "β-ZrF₄(100) with one added ZrF₄ unit. The reacting atom is the added Zr. As prepared it has 6 F as neighbours, of which 2 F are terminal. But the starting surface here is a rebuilt form that a search found, 0.06 eV below the prepared one in r²SCAN+rVV10, in which the Zr atom has 6 F as neighbours.", "notation": "Each energy is that of its equation's right side less the left, so it's negative where energy is released. What isn't in square brackets is a gas. acnac is 4-iminopent-2-en-2-olate.", "series": [{"series": "On fluorides and fluorinated surfaces, a metal atom takes 3 acnac in exchange for the surface's halide", "what_changes": "the surface", "here": "β-ZrF₄(100) with one added ZrF₄ unit"}, {"series": "On β-ZrF₄(100) with one added ZrF₄ unit, one Zr atom takes 3 of an anionic ligand in exchange for the surface's halide", "what_changes": "the ligand", "here": "acnac"}, {"series": "On β-ZrF₄(100) with one added ZrF₄ unit, one Zr atom takes one acnac after another", "what_changes": "their number", "here": 3}], "method": {"slab": "The slab was cut from the crystal, at r²SCAN+rVV10's lattice, as a stoichiometric and nonpolar one whose ending the learned potential PET-MAD chose. Both its sides were relaxed in r²SCAN+rVV10 before its lowest atoms were held. One formula unit was then put on top, in the lowest place that the potential found, as a model of a rough surface. A search with that potential then led to a lower form of its top, which DFT confirmed and relaxed. For this record DFT relaxed all but the 54 held atoms of the slab's 165 (Zr₃₃F₁₃₂), in a periodic cell of 12.59 by 12.59 Å at 75° (1.54 nm²) that is 35 Å high.", "dft": "Plane-wave PAW DFT in our DFT code, with a cutoff of 570 eV (around which the plane waves fade out), the Γ point alone, Gaussian smearing of 0.02 eV and a dipole correction. Each gas is one molecule in a box, at the same cutoff. Structures were converged on r²SCAN+rVV10's own forces, to 0.03 eV/Å unless a doubt says otherwise, by our optimiser, in which a learned potential only chooses the next point. Each energy is then a single point with a search for lower electronic states, magnetic ones included. The values in HSE06-D3(BJ), rev-vdW-DF2, RPBE and ωB97M-V are such single points on r²SCAN+rVV10's structures, and not those methods' own minima or saddles. RPBE has no dispersion term, so can put a state that dispersion binds, as it does a large adsorbed molecule, far too high.", "search": "Each changed surface was searched with the potential PET-MAD-S 1.6, learned from r²SCAN without spin, with D3(BJ) added, in 432 to 672 relaxations from random starts, short hot dynamics, ligands placed anew and hops of anions. Only forms in which every ligand is whole and bonded to the reacting atom, and no other metal atom has moved by over 1.6 Å, were counted. Those counts include a deeper search, from new starts and with more moves of anions, for the surface with 2 acnac on its Zr atom and 2 F fewer, the surface with 3 acnac on its Zr atom and 3 F fewer and the surface without its Zr atom and 4 F. The vacancy was also searched without the limit on moves, which gained 0.1 eV at most. More starts were then made from these states' forms and their relatives' (with other ligands, or more or fewer, on this slab or a like one), and most were first relaxed and ranked with a second learned potential. Such a start led DFT to the given form of [the starting surface] and [the surface with 3 acnac on its Zr atom and 3 F fewer]. This record's counts and times leave out that ranking, and the starts that weren't kept. Molecules' shapes and spins were searched with the learned potential OrbMol-v2. DFT relaxed the lowest one or few of each, and its own lowest is given. A lower form may exist.", "crystal": "The bulk crystal is ZrF₄ in the space group C2/c, relaxed in r²SCAN+rVV10, with a 3×3×4 mesh of k-points."}, "known_errors": ["This sort missed our check against the temperatures at which chlorosilanes and TiCl₄ begin to etch fluoride powders, which tests only an order. Over 17 cases, the energy of an atom's whole removal from one flat face in r²SCAN+rVV10 put 28 of 38 like pairs (74%) in the measured order, where the mark was 75% and chance gives 50%. Those cases rest on seven slabs, and no other ligand or sort of surface was tested.", "A search with twice the effort and another seed led DFT to a form of one of the changed surfaces over 0.1 eV lower in 11 of 46 repeated cases (by up to 1.33 eV). Those repeats were made without any deeper search. On halides, slabs with 1.5 to 2.1 times the atoms changed 12 cases' energies by 0.076 eV on average (2.1% of their mean size), and by at most 0.22. VASP, on the same structures and where it found the same total moments, changed 26 cases' energies by 0.035 eV on average (1.3% of their mean size), and by at most 0.18. A finer k-mesh changed 24 cases' energies by 0.007 eV on average (0.2% of their mean size), and by at most 0.08.", "With two or more ligands on the atom, one search alone can miss a far lower form. ", "Molecules and crystals passed our check of the changes between like cases, against measured or tabulated enthalpies, which include the vibrations that these energies lack. r²SCAN+rVV10's mean errors, with their shares of the enthalpies' mean size, were 0.17 eV (5%) for 19 sublimations of halides, 0.10 eV (9%) for 13 gaseous dimers and adducts, 0.31 eV (33%) for 9 gas reactions that each exchange two to four F for Cl (half of it from InF₃ alone) and 0.33 eV (35%) for 4 reactions that form gaseous acetylacetonates. In the first two groups its values mostly lie above the enthalpies. On r²SCAN+rVV10's structures the four shares were 4, 8, 50 and 52% in HSE06-D3(BJ); 11, 10, 39 and 46% in rev-vdW-DF2; 43, 42, 41 and 53% in RPBE; 4, 5, 35 and 24% in ωB97M-V.", "Energies are electronic ones, extrapolated to no smearing, with no zero-point, thermal or entropy terms and no spin–orbit coupling. They hold for this slab and coverage, and the slab's size wasn't varied for this case.", "These are differences between minima. No barrier was calculated, nor any decomposition of the ligands, and each gas is the one written molecule, though some would condense or form larger ones."], "doubts": ["Some of these results are doubtful; see the notes after them."], "values": [{"quantity": "energy to take up the last ligand from its acid", "definition": "[the surface with 2 acnac on its Zr atom and 2 F fewer] + Hacnac → [the surface with 3 acnac on its Zr atom and 3 F fewer] + HF", "eV": {"r²SCAN+rVV10": -0.04, "HSE06-D3(BJ)": -0.09, "rev-vdW-DF2": 0.12, "RPBE": 1.44, "ωB97M-V": -0.23}, "agreement": "The 4 methods with dispersion disagree on the sign, and span 0.35 eV. RPBE, without dispersion, has the opposite sign to r²SCAN+rVV10."}, {"quantity": "energy for the atom to leave with its ligands", "definition": "[the surface with 3 acnac on its Zr atom and 3 F fewer] → [the surface without its Zr atom and 4 F] + ZrF(acnac)₃", "eV": {"r²SCAN+rVV10": 3.82, "HSE06-D3(BJ)": 3.64, "rev-vdW-DF2": 3.03, "RPBE": -0.15, "ωB97M-V": 3.99}, "agreement": "The 4 methods with dispersion agree on the sign, and span 0.96 eV, or 25% of r²SCAN+rVV10's value. RPBE, without dispersion, has the opposite sign to r²SCAN+rVV10."}, {"quantity": "energy for the atom to leave as its plain halide", "definition": "[the starting surface] → [the surface without its Zr atom and 4 F] + ZrF₄", "eV": {"r²SCAN+rVV10": 2.1, "HSE06-D3(BJ)": 1.54, "rev-vdW-DF2": 1.21, "RPBE": -0.87, "ωB97M-V": 2.12}, "agreement": "The 4 methods with dispersion agree on the sign, and span 0.91 eV, or 43% of r²SCAN+rVV10's value. RPBE, without dispersion, has the opposite sign to r²SCAN+rVV10."}, {"quantity": "energy of the whole removal from this site", "definition": "[the starting surface] + 3 Hacnac → [the surface without its Zr atom and 4 F] + ZrF(acnac)₃ + 3 HF", "eV": {"r²SCAN+rVV10": 2.53, "HSE06-D3(BJ)": 1.95, "rev-vdW-DF2": 1.87, "RPBE": 0.79, "ωB97M-V": 2.37}, "agreement": "The 4 methods with dispersion agree on the sign, and span 0.66 eV, or 26% of r²SCAN+rVV10's value. RPBE, without dispersion, has the same sign as r²SCAN+rVV10."}, {"quantity": "energy of the whole removal from the bulk crystal", "definition": "[one Zr atom's share of the bulk crystal] + 3 Hacnac → ZrF(acnac)₃ + 3 HF", "eV": {"r²SCAN+rVV10": 3.02, "HSE06-D3(BJ)": 2.7, "rev-vdW-DF2": 2.55, "RPBE": 2.04, "ωB97M-V": 2.87}, "agreement": "The 4 methods with dispersion agree on the sign, and span 0.47 eV, or 16% of r²SCAN+rVV10's value. RPBE, without dispersion, has the same sign as r²SCAN+rVV10."}], "notes": ["HSE06-D3(BJ), rev-vdW-DF2 and above all RPBE put the prepared surface below the rebuilt one, which shifts their values wherever only one side is rebuilt.", "With 2 acnac, 1 of the surface's own F has gone to a new site, and that state's energy includes this, on which the methods can differ much."], "states": {"about": "All of these are r²SCAN+rVV10's, unless a key names another method. An atom's number is its place in the cell, and a bonded neighbour is any atom within about 1.3 times the sum of the covalent radii. A slab's gap and edges are those of the whole thin slab at its k-points, surface states and underside included, so they aren't the material's own. Where a molecule has no bound empty level, its LUMO is a state of its box. The dipole is the whole cell's, and is positive where its positive end is on top. Numbers differ from state to state. Positions are those of the reacting atom, its ligands and their bonded neighbours, or of the atoms around a vacancy, with the vacuum along +z.", "each": [{"state": "the starting surface", "formula": "Zr₃₃F₁₃₂", "other_starts_relaxed_by_dft_lie_higher_by_eV": [0.06], "bonded_neighbours_Å": {"Zr161": "F164 1.88, F146 2.00, F165 2.04, F162 2.07, F141 2.07, F163 2.08"}, "bonds_that_tie_it_to_the_surface_Å": {"Zr161": [2.0, 2.04, 2.07, 2.07, 2.08]}, "bader_charges_e": {"Zr161": 2.88}, "gap_eV": {"r²SCAN+rVV10": 5.35, "HSE06-D3(BJ)": 6.89}, "band_edges_from_the_vacuum_eV": {"r²SCAN+rVV10": {"highest_filled": -10.2, "lowest_empty": -4.84}, "HSE06-D3(BJ)": {"highest_filled": -11.37, "lowest_empty": -4.48}}, "dipole_e_Å": 0.36, "positions_Å": "F141 9.02 8.54 17.37; F146 10.94 7.50 18.76; Zr161 9.47 8.69 19.39; F162 7.69 9.72 19.18; F163 10.50 10.39 18.79; F164 9.75 8.88 21.24; F165 8.31 7.00 19.41"}, {"state": "the surface with 2 acnac on its Zr atom and 2 F fewer", "formula": "Zr₃₃C₁₀H₁₆N₂O₂F₁₃₀", "other_starts_relaxed_by_dft_lie_higher_by_eV": [0.18, 0.31, 0.31], "bonded_neighbours_Å": {"Zr160": "O179 2.03, O164 2.04, F163 2.10, F141 2.19, F161 2.25, N170 2.20, N185 2.23"}, "bonds_that_tie_it_to_the_surface_Å": {"Zr160": [2.1, 2.19, 2.25]}, "ligands'_bonds_to_metal_atoms_Å": ["acnac: O164–Zr160 2.04, N170–Zr160 2.20", "acnac: O179–Zr160 2.03, N185–Zr160 2.23"], "rise_from_its_starting_place_Å": 0.8, "bader_charges_e": {"Zr160": 2.72, "O164": -1.23, "N170": -1.3, "O179": -1.23, "N185": -1.31, "sum over the ligands": -1.0}, "gap_eV": {"r²SCAN+rVV10": 2.05, "HSE06-D3(BJ)": 2.85}, "dipole_e_Å": 1.44}, {"state": "the surface with 3 acnac on its Zr atom and 3 F fewer", "formula": "Zr₃₃C₁₅H₂₄N₃O₃F₁₂₉", "other_starts_relaxed_by_dft_lie_higher_by_eV": [0.39, 0.58, 0.58, 0.72, 1.03, 1.18], "bonded_neighbours_Å": {"Zr160": "O163 1.99, O193 2.10, O178 2.30, F141 2.11, F162 2.15, N199 2.24, N169 2.25"}, "bonds_that_tie_it_to_the_surface_Å": {"Zr160": [2.11, 2.15]}, "ligands'_bonds_to_metal_atoms_Å": ["acnac: O163–Zr160 1.99, N169–Zr160 2.25", "acnac: O178–Zr21 2.15, O178–Zr160 2.30, N184–Zr21 2.29", "acnac: O193–Zr160 2.10, N199–Zr160 2.24"], "rise_from_its_starting_place_Å": 1.22, "bader_charges_e": {"Zr160": 2.71, "O163": -1.23, "N169": -1.31, "O178": -1.27, "N184": -1.3, "O193": -1.25, "N199": -1.32, "sum over the ligands": -1.6}, "gap_eV": {"r²SCAN+rVV10": 2.66, "HSE06-D3(BJ)": 3.48}, "band_edges_from_the_vacuum_eV": {"r²SCAN+rVV10": {"highest_filled": -5.48, "lowest_empty": -2.82}, "HSE06-D3(BJ)": {"highest_filled": -5.94, "lowest_empty": -2.45}}, "dipole_e_Å": 2.08, "positions_Å": "Zr21 6.01 9.64 17.89; F141 8.01 9.37 18.58; Zr160 8.01 8.79 20.61; F162 8.26 7.02 19.42; O163 9.83 8.35 21.28; C164 10.85 8.94 21.85; C165 11.88 8.01 22.38; C166 10.97 10.30 21.91; C167 10.07 11.21 21.26; C168 10.44 12.67 21.29; N169 8.99 10.82 20.66; H170 12.25 7.38 21.56; H171 11.43 7.34 23.11; H172 12.71 8.54 22.84; H173 11.85 10.72 22.37; H174 10.35 13.03 22.32; H175 9.79 13.25 20.65; H176 11.47 12.81 20.98; H177 8.51 11.58 20.19; O178 6.25 10.13 19.97; C179 5.30 10.62 20.79; C180 5.70 11.84 21.53; C181 4.08 10.04 20.88; C182 3.67 8.91 20.10; C183 2.52 8.10 20.60; N184 4.26 8.62 18.98; H185 6.66 11.70 22.02; H186 4.94 12.14 22.24; H187 5.81 12.65 20.80; H188 3.38 10.43 21.60; H189 2.64 7.89 21.67; H190 2.39 7.17 20.05; H191 1.61 8.70 20.48; H192 3.91 7.75 18.58; O193 7.51 9.38 22.56; C194 6.69 9.10 23.51; C195 6.77 10.00 24.71; C196 5.79 8.06 23.46; C197 5.73 7.16 22.36; C198 4.83 5.97 22.45; N199 6.47 7.31 21.29; H200 6.09 9.69 25.50; H201 6.54 11.02 24.41; H202 7.80 10.00 25.09; H203 5.14 7.88 24.30; H204 4.41 5.72 21.48; H205 4.03 6.12 23.17; H206 5.41 5.10 22.78; H207 6.33 6.53 20.66"}, {"state": "Hacnac", "formula": "C₅H₉NO", "bonded_neighbours_Å": {"H1": "N8 1.02"}, "bader_charges_e": {"H1": 0.51, "O2": -1.21, "N8": -1.28}}, {"state": "HF", "formula": "HF", "bonded_neighbours_Å": {"H1": "F2 0.92"}, "bader_charges_e": {"H1": 0.72, "F2": -0.72}}, {"state": "the surface without its Zr atom and 4 F", "formula": "Zr₃₂F₁₂₈", "other_starts_relaxed_by_dft_lie_higher_by_eV": [0.28], "bonded_neighbours_Å": {"F141": "Zr21 1.88", "F160": "Zr23 1.87", "Zr21": "F141 1.88, F142 1.91, F114 2.12, F111 2.14, F127 2.17, F110 2.21, F128 2.25", "Zr30": "F147 1.87, F128 2.02, F117 2.04, F134 2.04, F139 2.05, F109 2.12", "Zr26": "F148 1.87, F118 2.07, F122 2.08, F120 2.08, F125 2.10, F126 2.15, F121 2.20", "Zr22": "8 F at 2.07 to 2.14"}, "gap_eV": {"r²SCAN+rVV10": 5.56, "HSE06-D3(BJ)": 7.06}, "dipole_e_Å": 0.02, "positions_Å": "Zr21 5.99 9.62 17.95; Zr22 8.85 8.41 15.14; Zr26 12.36 7.21 17.04; Zr30 7.30 5.73 17.91; F141 6.92 10.15 19.50; F160 11.33 11.30 18.92"}, {"state": "ZrF(acnac)₃", "formula": "ZrC₁₅H₂₄N₃O₃F", "other_starts_relaxed_by_dft_lie_higher_by_eV": [0.02], "bonded_neighbours_Å": {"Zr1": "F2 1.94, O3 2.13, O18 2.15, O33 2.16, N39 2.26, N24 2.28, N9 2.31"}, "bader_charges_e": {"Zr1": 2.7, "F2": -0.73, "O3": -1.26, "N9": -1.28, "O18": -1.26, "N24": -1.29, "O33": -1.25, "N39": -1.3}, "homo_lumo_gap_eV": {"r²SCAN+rVV10": 3.32, "HSE06-D3(BJ)": 4.1}, "positions_Å": "Zr1 9.87 11.14 10.19; F2 11.34 11.48 11.41; O3 8.97 10.28 8.45; C4 9.22 9.34 7.61; C5 8.08 8.99 6.70; C6 10.44 8.70 7.50; C7 11.59 9.03 8.26; C8 12.88 8.36 7.88; N9 11.56 9.89 9.24; H10 7.22 8.69 7.30; H11 7.79 9.87 6.14; H12 8.34 8.19 6.01; H13 10.55 7.94 6.73; H14 13.17 8.65 6.86; H15 13.69 8.62 8.56; H16 12.76 7.27 7.88; H17 12.46 10.05 9.67; O18 8.60 11.33 11.91; C19 8.37 10.65 12.98; C20 7.77 11.43 14.11; C21 8.60 9.29 13.10; C22 9.10 8.50 12.04; C23 9.14 7.01 12.26; N24 9.50 9.01 10.90; H25 7.58 10.81 14.99; H26 8.44 12.24 14.38; H27 6.83 11.88 13.79; H28 8.34 8.80 14.03; H29 8.14 6.63 12.47; H30 9.55 6.49 11.40; H31 9.76 6.78 13.13; H32 9.79 8.29 10.25; O33 10.86 12.53 8.86; C34 10.49 13.33 7.94; C35 11.57 13.74 6.97; C36 9.21 13.83 7.81; C37 8.20 13.61 8.78; C38 6.94 14.41 8.65; N39 8.35 12.76 9.77; H40 11.21 14.43 6.22; H41 11.97 12.84 6.49; H42 12.39 14.19 7.53; H43 9.00 14.53 7.01; H44 6.43 14.14 7.72; H45 6.26 14.22 9.48; H46 7.15 15.47 8.60; H47 7.57 12.77 10.41"}, {"state": "ZrF₄", "formula": "ZrF₄", "bonded_neighbours_Å": {"Zr1": "F5 1.90, F3 1.90, F2 1.90, F4 1.90"}, "bader_charges_e": {"Zr1": 2.75, "F5": -0.69}}]}, "notes_on_the_results": {"doubts": ["In the surface with 3 acnac on its Zr atom and 3 F fewer the ligands come within 2.6 Å of their periodic images, so its energy is that of a crowded layer."]}, "run_times": ["r²SCAN+rVV10 relaxation in our DFT code, with the learned potential PET-MAD choosing the steps, 17 runs (160 to 207 atoms): 61 to 763 s each on 16 vCPUs (AMD EPYC, AMD EPYC 9755, Intel Xeon).", "r²SCAN+rVV10 single point in our DFT code, with a search for lower electronic states, 17 runs (160 to 207 atoms): 142 to 911 s each on 16 vCPUs (AMD EPYC, AMD EPYC 9755, Intel Xeon, Intel Xeon 6975P-C).", "search for low forms with the learned potential PET-MAD and D3(BJ), 9 runs (160 to 207 atoms): 2,609 to 7,782 s each on 16 vCPUs (AMD EPYC, Intel Xeon).", "search for low forms with the learned potential PET-MAD and D3(BJ) (165 atoms): 3,458 s on 32 vCPUs (AMD EPYC).", "rev-vdW-DF2 single point in our DFT code, with a search for lower electronic states, 5 runs (160 to 207 atoms): 96 to 276 s each on 16 vCPUs (AMD EPYC, AMD EPYC 9755).", "RPBE single point in our DFT code, with a search for lower electronic states, 5 runs (160 to 207 atoms): 77 to 206 s each on 16 vCPUs (AMD EPYC, AMD EPYC 9755).", "HSE06-D3(BJ) single point in our DFT code, with a search for lower electronic states, 3 runs (165 to 207 atoms): 23 to 35 s each on one H100.", "ωB97M-V single point in our DFT code, with a search for lower electronic states, 3 runs (165 to 207 atoms): 75 to 81 s each on one H100.", "search for a molecule's low forms with the learned potential OrbMol-v2, 4 runs (2 to 47 atoms): 13 to 455 s each on 8 vCPUs (AMD EPYC, Intel Xeon).", "r²SCAN+rVV10 relaxation of a molecule in our DFT code, with the learned potential OrbMol-v2 choosing the steps, 5 runs (2 to 47 atoms): 12 to 284 s each on 16 vCPUs (AMD EPYC, Intel Xeon).", "r²SCAN+rVV10 single point of a molecule in our DFT code, with a search for lower electronic states, 3 runs (2 to 16 atoms): 32 to 53 s each on 8 vCPUs (AMD EPYC).", "rev-vdW-DF2 single point of a molecule in our DFT code, with a search for lower electronic states, 3 runs (2 to 16 atoms): 18 to 33 s each on 8 vCPUs (AMD EPYC).", "RPBE single point of a molecule in our DFT code, with a search for lower electronic states, 3 runs (2 to 16 atoms): 9 to 18 s each on 8 vCPUs (AMD EPYC).", "HSE06-D3(BJ) single point of a molecule in our DFT code, with a search for lower electronic states, 2 runs (5 to 16 atoms): 12 to 19 s each on one H200.", "ωB97M-V single point of a molecule in our DFT code, with a search for lower electronic states, 2 runs (5 to 16 atoms): 14 to 20 s each on one H200.", "HSE06-D3(BJ) single point of a molecule in our DFT code, with a search for lower electronic states (2 atoms): 19 s on 8 vCPUs (AMD EPYC).", "ωB97M-V single point of a molecule in our DFT code, with a search for lower electronic states (2 atoms): 66 s on 8 vCPUs (AMD EPYC).", "HSE06-D3(BJ) single point in our DFT code, with a search for lower electronic states, 2 runs (160 atoms): 21 to 22 s each on one H200.", "ωB97M-V single point in our DFT code, with a search for lower electronic states, 2 runs (160 atoms): 59 to 61 s each on one H200.", "r²SCAN+rVV10 single point of a molecule in our DFT code, with a search for lower electronic states, 2 runs (47 atoms): 139 to 449 s each on 16 vCPUs (AMD EPYC, Intel Xeon Platinum 8259CL).", "rev-vdW-DF2 single point of a molecule in our DFT code, with a search for lower electronic states (47 atoms): 126 s on 16 vCPUs (AMD EPYC 9755).", "RPBE single point of a molecule in our DFT code, with a search for lower electronic states (47 atoms): 195 s on 16 vCPUs (Intel Xeon).", "HSE06-D3(BJ) single point of a molecule in our DFT code, with a search for lower electronic states (47 atoms): 14 s on one H100.", "ωB97M-V single point of a molecule in our DFT code, with a search for lower electronic states (47 atoms): 41 s on one H100.", "r²SCAN+rVV10 single point of the bulk crystal in our DFT code, with a search for lower electronic states (30 atoms): 18 s on 16 vCPUs (AMD EPYC).", "rev-vdW-DF2 single point of the bulk crystal in our DFT code, with a search for lower electronic states (30 atoms): 11 s on 16 vCPUs (AMD EPYC).", "RPBE single point of the bulk crystal in our DFT code, with a search for lower electronic states (30 atoms): 10 s on 16 vCPUs (AMD EPYC).", "HSE06-D3(BJ) single point of the bulk crystal in our DFT code, with a search for lower electronic states (30 atoms): 23 s on one H200.", "ωB97M-V single point of the bulk crystal in our DFT code, with a search for lower electronic states (30 atoms): 36 s on one H200."]}